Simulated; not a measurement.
{"formula": "Zr3Co2Ru", "space_group": "Cmmm", "property": "plasma frequency and Fermi velocity", "method": {"name": "r²SCAN", "program": "The DFT code and BoltzTraP2 26.3.1", "known_error": "In our tests on 28 metals, its plasma frequencies missed the measured ones by 13% in the median and were mostly too high, most of all in the magnets Fe and FeSn, at 1.7 and 2.6 times the measured."}, "notes": ["BoltzTraP2 interpolated the bands from 860 irreducible k-points. The sums over the Fermi surface are at 300 K, without spin–orbit coupling. The plasma frequency is Drude's, unscreened. All electrons are taken to have one mean free path λ, which isn't calculated. Correlations that make electrons heavier are left out.", "These are the figures of the magnetic order that is given, and can change much with that order.", "The remaining notes are on the crystal's structure and ground state.", "r²SCAN puts the magnetic metals Cr, Fe and Co too low in energy beside many of their compounds, so one that has been made can seem unstable, most of all where that element is among its competing phases.", "r²SCAN can give a metal moments that are too large, or that the real one lacks, and can choose the wrong order."], "values": {"plasma_frequency_eV": 4.51, "rms_fermi_velocity_1e5_m_per_s": 5.08, "resistivity_times_mean_free_path_1e-16_ohm_m2": 13.0, "lowest_plasma_frequency_eV": 4.0, "highest_plasma_frequency_eV": 4.75, "resistivity_times_mean_free_path_along_best_axis_1e-16_ohm_m2": 11.7, "resistivity_times_mean_free_path_along_worst_axis_1e-16_ohm_m2": 16.2, "spin_polarisation_of_current_percent": 19}, "structure": {"cell": {"a": 4.573, "b": 13.736, "c": 3.215}, "sites": [["Zr", "2a", 0, 0, 0], ["Zr", "4i", 0, 0.3315, 0], ["Co", "4j", 0, 0.1661, 0.5], ["Ru", "2c", 0.5, 0, 0.5]], "relaxed_in": "r²SCAN", "starting_structure": "a calculated one from the Alexandria database"}, "ground_state": {"method": "r²SCAN", "program": "dft", "energy_above_hull_meV_per_atom": 8, "magnetic_order": "ferromagnetic"}, "notes_on_the_results": {"notes": ["The plasma frequency is 4.75 eV along c, 4.74 along a and 4.00 along b, with a root mean square of 4.51.", "The resistivity times λ is 11.7 × 10⁻¹⁶ Ω m² along a, 12.1 along c and 16.2 along b, with a harmonic mean of 13.0.", "The mean plasma frequency is 3.47 eV for the majority spin and 2.88 eV for the minority spin, which add in squares. In these sums the two spins have 0.39 and 0.12 states per eV and atom, with root-mean-square velocities of 4.46 and 6.72 × 10⁵ m/s. With one relaxation time, the current's spin polarisation is 19%, in favour of the majority spin."]}, "run_times": {"this_property": ["r²SCAN single point with band energies, 6 runs (6 atoms, 864 k-points, spin-polarised): from 9 s (bands at 320 k-points) to 21 s (bands at 430 k-points) on 16 vCPUs, summing to 91 s.", "BoltzTraP2, band interpolation and Boltzmann transport, 3 runs (6 atoms, 11 bands): from 7 s (136 irreducible k-points) to 9 s (860 irreducible k-points) on 4 vCPUs (AMD EPYC), summing to 23 s.", "Together these used 26 vCPU-minutes."]}}